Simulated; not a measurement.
{"formula": "Ga2Te5", "space_group": "Cmc2_1", "property": "relaxed structure and formation energy", "method": {"name": "r²SCAN+rVV10", "program": "dft", "known_error": "On layered crystals in our tests, it missed measured formation enthalpies by 0.08 eV per atom and volumes by 1.9% on average. Its competing phases and elements may have used one too. Put on one zero, their energies agreed within 0.13 meV per atom in nine of ten, but about one magnetic run in fifty ended in another state."}, "notes": ["A learned potential took the relaxation's first steps, and DFT finished it. No distortion of lower symmetry was looked for, except any that an order of spins or orbitals brings, so the crystal may be unstable against one.", "The values with spin–orbit coupling rest on a further run, with no atom moved. All the others leave it out.", "The hull is built from a list of measured and predicted phases of these elements, in the same method. Most of those were relaxed by a learned potential and then loosely by DFT, which in a few left the potential's cell as it was.", "A label such as Ga1 counts that element's sites, in the structure's order.", "The formation energy is relative to α-Ga and trigonal Te.", "Without spin–orbit coupling, a narrow gap in r²SCAN+rVV10 of a compound of Sb, Te, Hg or Tl can be too wide as well as too narrow.", "With spin–orbit coupling a gap in r²SCAN+rVV10 is usually too narrow, so it needn't be nearer the real one than the gap without."], "structure": {"cell": {"a": 4.163, "b": 16.073, "c": 13.551}, "sites": [["Ga", "4a", 0, 0.0042, 0], ["Ga", "4a", 0, 0.3868, 0.343], ["Te", "4a", 0, 0.014, 0.802], ["Te", "4a", 0, 0.1442, 0.5707], ["Te", "4a", 0, 0.239, 0.2692], ["Te", "4a", 0, 0.3083, 0.9193], ["Te", "4a", 0, 0.3969, 0.5416]], "relaxed_in": "r²SCAN+rVV10", "before_relaxation": {"source": "a guess, made by putting other elements into another crystal's structure, and relaxing or resizing it with learned potentials", "space_group": "Cmc2_1", "cell": {"a": 4.152, "b": 16.359, "c": 14.043}, "sites": [["Ga", "4a", 0, 0.0055, 0], ["Ga", "4a", 0, 0.3865, 0.3507], ["Te", "4a", 0, 0.0157, 0.8087], ["Te", "4a", 0, 0.14, 0.5708], ["Te", "4a", 0, 0.2406, 0.2802], ["Te", "4a", 0, 0.3094, 0.9253], ["Te", "4a", 0, 0.3979, 0.5429]]}}, "values": {"formation_energy_eV_per_atom": -0.28, "energy_above_hull_meV_per_atom": 8, "cohesive_energy_eV_per_atom": 2.93, "band_gap_eV": 0.95, "gap_is_direct": false, "least_direct_gap_eV": 1.02, "density_g_per_cm3": 5.7, "volume_Å3_per_atom": 32.38, "magnetic_order": "none", "formation_energy_with_spin_orbit_eV_per_atom": -0.274, "band_gap_with_spin_orbit_eV": 0.84, "least_direct_gap_with_spin_orbit_eV": 0.88, "dimensions_of_bonding": 2, "is_polar": true, "nearest_neighbours_Å": {"Ga–Te": 2.57, "Te–Te": 3.01}, "neighbours": {"Ga1 and Ga2": "4 Te at 2.57 to 2.70 Å [GaTe₄ tetrahedron, angles 100 to 118°]", "Te1 and Te5": "3 Ga at 2.68 to 2.70 Å", "Te2 and Te3": "1 Ga at 2.57 to 2.58 Å and 2 Te at 3.01 to 3.02 Å", "Te4": "4 Te (2 at 3.01 and 2 at 3.02 Å)"}, "shortest_distances_of_other_pairs_Å": {"Ga–Ga": 3.45}, "lowest_mixture_of_other_formulas": [{"formula": "Ga2Te3", "space_group": "Cc", "share_of_atoms": 0.714, "formation_energy_eV_per_atom": -0.382, "structure_is_from": "the Materials Project"}, {"formula": "Te", "share_of_atoms": 0.286}], "energy_above_that_mixture_meV_per_atom": -7}, "measured": ["Measured on Ga2Te5 (tetragonal, I4/m): density 5.85 g/cm³ (single crystal, directly measured density).", "Measured on Ga2Te5 (tetragonal, I4/m): density 5.85 g/cm³.", "Measured on Ga2Te5 (I4/m): smallest direct gap 1.36 eV (film, optical absorption corrected for scattering)."], "notes_on_the_results": {"notes": ["Through its 4 Te, each Ga shares edges with 2 Ga, and corners with 2 Ga (Ga–Te–Ga 102°).", "The strongest bonds, judged by their lengths, form layers, and the shortest contact between those is Te–Te at 3.77 Å.", "The crystal lies 8 meV per atom above another structure of this formula, one from the Materials Project in space group I4/m. That structure has a formation energy of −0.288 eV per atom and 31.5 Å³ per atom, and is listed with 7 atoms in its primitive cell. On its own mesh of k-points, that structure's gap is 1.3 eV in r²SCAN+rVV10. The Materials Project or the COD lists a sample in that space group.", "The relaxed crystal is itself among the listed phases, one built by analogy with a form of In₂Te₅.", "No moments survive from a start with parallel spins.", "The band gap is indirect, from a point near k = (0.19, 0.08, 0.11) to the zone-boundary point k = (0, 1, 0). The least direct gap lies at the zone-boundary point k = (0, 1, 0). Here k is in the reciprocal axes of the conventional cell."]}, "run_times": {"relaxation_and_ground_state": ["The learned potential PET-MAD, first guess at the structure, which DFT may not use (14 atoms): 11 s on 4 vCPUs (AMD EPYC).", "r²SCAN+rVV10 single point, 2 runs (14 atoms): 17 s (20 k-points) and 33 s (24 k-points, spin-polarised) on 4 vCPUs (AMD EPYC).", "r²SCAN+rVV10 relaxation, 2 runs (14 atoms): 15 s (96 k-points, 2 steps) and 29 s (48 k-points, 9 steps) on 16 vCPUs (AMD EPYC).", "r²SCAN+rVV10 single point with band energies, 2 runs (14 atoms, 24 k-points): 17 s (bands at 52 k-points) and 17 s (bands at 34 k-points) on 16 vCPUs (AMD EPYC).", "r²SCAN+rVV10+SOC single point with band energies, 2 runs (14 atoms, 20 k-points): 29 s (bands at 12 k-points) and 52 s (with a search for the band edges over many further k-points) on 16 vCPUs.", "Together these used 46 vCPU-minutes."]}}